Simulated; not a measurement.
{"formula": "Gd2CuO4", "space_group": "Cmce", "property": "band gap", "method": {"name": "HSE06, without phonons or spin–orbit coupling", "program": "dft", "known_error": "In our tests on 44 magnetic insulators of 3d metals, HSE06 missed the measured gap, mostly an edge of absorption, by 0.7 eV on average, and was usually too wide."}, "notes": ["HSE06's band edges were sought on its k-mesh, at points where the ground state's bands lie at or near their edges, and where its own levels pointed to a narrower gap. So a place that symmetry doesn't fix is usually taken from those bands, and is only rough.", "Excitations within a partly filled d shell can absorb light far below this gap.", "HSE06 with spin–orbit coupling isn't set up here for magnets.", "Coordinates of k are in the reciprocal axes of the conventional cell.", "The remaining notes are on the crystal's structure and ground state.", "r²SCAN can choose the wrong magnetic order, or give one to a crystal that really has none."], "values": {"band_gap_eV": 2.63, "gap_type": "indirect", "valence_top_at": "zone-boundary point k = (1, 0, 0.5)", "conduction_bottom_at": "zone-boundary point k = (0.5, 0.5, 0.5)", "least_direct_gap_eV": 3.15, "least_direct_gap_at": "near k = (0.06, 0.52, 0.49)", "band_gap_with_spin_orbit_eV": null}, "measured": ["Measured on Gd2CuO4 (I4/mmm): band gap 1.41 eV (powder, diffuse reflectance).", "Measured on Gd2CuO4 (I4/mmm): optical gap 1.36 eV."], "structure": {"cell": {"a": 11.949, "b": 5.494, "c": 5.493}, "sites": [["Gd", "8d", 0.3487, 0, 0], ["Cu", "4a", 0, 0, 0], ["O", "8e", 0.25, 0.2428, 0.25], ["O", "8f", 0, 0.2193, 0.7198]], "relaxed_in": "r²SCAN", "starting_structure": "a calculated one from the Open Quantum Materials Database"}, "ground_state": {"method": "r²SCAN", "program": "dft", "energy_above_hull_meV_per_atom": 0, "band_gap_eV": 0.52, "magnetic_order": "antiferromagnetic"}, "run_times": {"this_property": ["HSE06 single point with band energies (14 atoms, 36 k-points, bands at 5 k-points, spin-polarised): 68 s on 16 vCPUs (AMD EPYC)."]}}